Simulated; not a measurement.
{"formula": "BiMnO4", "space_group": "Cmcm", "property": "effective masses", "method": {"name": "r²SCAN+U without spin–orbit coupling or phonons, as the bare bands' conductivity masses, averaged over each edge's carriers at 300 K", "program": "The DFT code and BoltzTraP2 26.3.1", "known_error": "We have no test on magnets, whose masses depend strongly on the functional and the U."}, "notes": ["A carrier's mass is the harmonic mean over directions.", "The distance to the next band is the least at one k-point, among the states within 0.1 eV of the edge.", "Spin–orbit coupling on its heavy atoms can change the masses markedly.", "The moments are held in their order, which a real crystal may have lost at 300 K. Another order, even of nearly the same energy, can halve or double a heavy mass.", "These masses can depend strongly on the U, and with the same U two codes differed by a quarter in one of our tests. Real carriers in such a crystal may hop as small polarons, which are left out.", "Coordinates of k are in the reciprocal axes of the conventional cell.", "The remaining notes are on the crystal's structure and ground state.", "In our tests on oxides, the gap in r²SCAN with a U missed measured ones by 0.5 eV on average, and was about as often too wide as too narrow.", "With spin–orbit coupling a gap in r²SCAN+U is usually too narrow, so it needn't be nearer the real one than the gap without.", "r²SCAN+U can choose the wrong magnetic order, or give one to a crystal that really has none."], "caution": "The crystal's structure or ground state is in some doubt; see the notes after the results.", "structure": {"cell": {"a": 7.206, "b": 6.623, "c": 7.297}, "sites": [["Bi", "4c", 0, 0.1078, 0.25], ["Mn", "4c", 0, 0.6433, 0.25], ["O", "8f", 0, 0.1823, 0.5758], ["O", "8g", 0.1885, 0.4975, 0.25]], "relaxed_in": "r²SCAN+U (U = 1.7 eV on Mn)", "starting_structure": "a calculated one from the Open Quantum Materials Database"}, "values": {"electron_mass_mₑ": 2.3, "electron_masses_by_direction_mₑ": {"along b": 1.7, "along a": 2.1, "along c": 4.3}, "electron_density_of_states_mass_mₑ": 5.0, "effective_density_of_conduction_states_at_300_K_per_cm3": 2.8e+20, "conduction_bottom_at": "Γ", "distance_to_the_next_conduction_band_of_its_spin_eV": 0.02, "hole_mass_mₑ": 0.66, "hole_masses_by_direction_mₑ": {"along b": 0.42, "along a": 0.47, "along c": 27}, "hole_density_of_states_mass_mₑ": 1.3, "effective_density_of_valence_states_at_300_K_per_cm3": 3.6e+19, "valence_top_at": "zone-boundary point k = (1, 0, 0.5)", "distance_to_the_next_valence_band_of_its_spin_eV": 0.73}, "ground_state": {"method": "r²SCAN+U", "program": "dft", "energy_above_hull_meV_per_atom": 186, "magnetic_order": "antiferromagnetic"}, "notes_on_the_results": {"notes": ["The remaining notes are on the crystal's structure and ground state.", "Another structure of this formula, one built by analogy with a form of BiVO₄, in space group I4_1/amd, lies 13 meV per atom below the crystal."]}, "run_times": {"this_property": ["r²SCAN+U single point with band energies, 6 runs (12 atoms, 216 k-points, spin-polarised): from 12 s (bands at 64 k-points) to 82 s (bands at 320 k-points) on 16 vCPUs, summing to 4.4 min.", "BoltzTraP2, band interpolation and Boltzmann transport (12 atoms, 8 bands, 776 irreducible k-points): 30 s on 4 vCPUs (Intel Xeon).", "Together these used 73 vCPU-minutes."]}}